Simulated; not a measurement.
{"formula": "Y2RuGa6", "space_group": "P-3m1", "property": "relaxed structure and formation energy", "method": {"name": "r²SCAN", "program": "dft", "known_error": "On alloys and other crystals with few anions or none in our tests, it missed measured formation enthalpies by 0.05 eV per atom and volumes by 1.5% on average. Its competing phases and elements may have used any of our builds. Put on one zero, their energies agreed within 0.13 meV per atom in nine of ten, but about one magnetic run in fifty ended in another state."}, "notes": ["A learned potential took the relaxation's first steps, and DFT finished it. No distortion of lower symmetry was looked for, except any that an order of spins or orbitals brings, so the crystal may be unstable against one.", "The hull is built from a list of measured and predicted phases of these elements, in the same method. Most of those were relaxed by a learned potential and then loosely by DFT, which in a few left the potential's cell as it was.", "In our tests the cohesive energies of 22 transition metals missed by 0.4 eV per atom on average, and a compound carries its elements' errors in proportion.", "The states at the Fermi level are averaged over about 0.1 eV.", "The formation energy is relative to hcp Y (ferromagnetic in r²SCAN, unlike the real metal; the moments lower that metal by about 40 meV per Y atom), hcp Ru and α-Ga.", "Our list of phases has no other structure of this formula, so none was compared."], "values": {"formation_energy_eV_per_atom": -0.555, "energy_above_hull_meV_per_atom": 107, "cohesive_energy_eV_per_atom": 4.06, "band_gap_eV": 0.0, "states_at_fermi_level_per_eV_per_atom": 0.64, "unenhanced_sommerfeld_coefficient_mJ_per_K2_per_mol_of_atoms": 1.51, "density_g_per_cm3": 7.08, "volume_Å3_per_atom": 18.18, "magnetic_order": "none", "dimensions_of_bonding": 3, "is_polar": false, "nearest_neighbours_Å": {"Ru–Ga": 2.53, "Y–Ga": 3.04}, "neighbours": {"Y": "12 Ga (6 at 3.04, 3 at 3.14 and 3 at 3.39 Å) and 3 Ru at 3.43 Å", "Ru": "6 Ga at 2.53 Å and 6 Y at 3.43 Å [icosahedron]", "Ga": "1 Ru at 2.53 Å, 6 Ga (2 at 2.67, 2 at 2.74 and 2 at 3.01 Å) and 4 Y (2 at 3.04, 1 at 3.14 and 1 at 3.39 Å)"}, "shortest_distances_of_other_pairs_Å": {"Y–Y": 3.75}, "lowest_mixture_of_other_formulas": [{"formula": "YGa2", "space_group": "P6/mmm", "share_of_atoms": 0.667, "formation_energy_eV_per_atom": -0.773, "structure_is_from": "the Materials Project"}, {"formula": "RuGa2", "space_group": "Fddd", "share_of_atoms": 0.333, "formation_energy_eV_per_atom": -0.439, "structure_is_from": "the Materials Project"}], "energy_above_that_mixture_meV_per_atom": 107}, "structure": {"cell": {"a": 5.75, "c": 5.713}, "sites": [["Y", "2d", "1/3", "2/3", 0.1526], ["Ru", "1a", 0, 0, 0], ["Ga", "6i", 0.1745, 0.8255, 0.6777]], "relaxed_in": "r²SCAN", "before_relaxation": {"source": "a calculated one from the Alexandria database", "space_group": "P-3m1", "cell": {"a": 5.795, "c": 5.776}, "sites": [["Y", "2d", "1/3", "2/3", 0.1499], ["Ru", "1a", 0, 0, 0], ["Ga", "6i", 0.1747, 0.8253, 0.6801]]}}, "notes_on_the_results": {"notes": ["No lower state came from starting with parallel or opposed spins."]}, "run_times": {"relaxation_and_ground_state": ["The learned potential PET-MAD, first guess at the structure, which DFT may not use (9 atoms): 16 s on 4 vCPUs (AMD EPYC).", "r²SCAN single point, 7 runs (9 atoms): from 7 s (6×6×6 k-mesh, light settings) to 16 s (180 k-points, spin-polarised, light settings) on 4 vCPUs (AMD EPYC), summing to 80 s.", "r²SCAN single point, 3 runs (18 atoms, spin-polarised, light settings): from 9 s to 19 s (both of those: 108 k-points) on 16 vCPUs (AMD EPYC), summing to 42 s.", "r²SCAN relaxation (9 atoms, 336 k-points, 6 steps): 10 s on 16 vCPUs (AMD EPYC).", "r²SCAN single point with band energies (9 atoms, 336 k-points, bands at 162 k-points): 12 s on 16 vCPUs (AMD EPYC).", "Together these used 23 vCPU-minutes."]}}